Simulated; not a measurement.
{"formula": "SrCuGa", "space_group": "P-62m", "property": "Bader charges", "method": {"name": "r²SCAN, with Bader's analysis of the density", "program": "our DFT code", "known_error": "In our tests on over 100 crystals, our DFT code's and VASP's mean charges of an element differed by 0.01 e in the median, and by about 0.3 e at most, in perchlorates, where our DFT code's match a calculation with all the electrons."}, "notes": ["Sites are numbered by element in the order of the structure's list, and are given only where an element's atoms differ by 0.05 e or more.", "A Bader charge is not an oxidation state: in a salt it's usually smaller, and in an alloy it also counts how the atoms share the space.", "Our own script averages the atoms' charges, and gives any maximum of the density on a bond between two like atoms of a non-metal or metalloid to those atoms.", "Electrons between the atoms, as in an electride, count as an atom's unless the density has a maximum there."], "caution": "The crystal's structure or ground state is in some doubt; see the notes after the results.", "structure": {"cell": {"a": 7.351, "c": 4.219}, "sites": [["Sr", "3f", 0.4182, 0, 0], ["Cu", "1a", 0, 0, 0], ["Cu", "2d", "1/3", "2/3", 0.5], ["Ga", "3g", 0.7815, 0, 0.5]], "relaxed_in": "r²SCAN", "starting_structure": "a guess, made by putting other elements into a known structure and scaling its cell"}, "values": {"mean_charges_e": {"Sr": 1.27, "Cu": -0.76, "Ga": -0.51}, "charges_of_unlike_sites_e": {"Cu1": -0.57, "Cu2": -0.86}, "mean_basin_volumes_Å3": {"Sr": 19.2, "Cu": 22.4, "Ga": 24.2}}, "ground_state": {"method": "r²SCAN", "program": "our DFT code", "energy_above_hull_meV_per_atom": 147, "magnetic_order": "none"}, "notes_on_the_results": {"notes": ["The remaining notes are on the crystal's structure and ground state.", "The crystal's relaxation moved far from the starting structure.", "Another structure of this formula, one from Alexandria in space group P2_13, lies 128 meV per atom below the crystal."]}, "run_times": {"this_property": ["Our DFT code, r²SCAN single point with Bader charges (9 atoms, 588 k-points): 37 s on 4 vCPUs (Intel Xeon)."]}}